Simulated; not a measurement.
{"formula": "KSnPS4", "space_group": "P2_1/c", "property": "point defect", "of": {"defect": "S vacancy", "site": ["S", "4e", 0.127, 0.0833, 0.9276]}, "method": {"name": "HSE06 supercell at one k-point, with the atoms held where r²SCAN left them after a search in PBEsol, and corrected for its size", "program": "VASP 6.6.1, with our DFT code for the band gap and the permittivities, and pydefect 0.10.1 for the correction", "known_error": "Seven anion vacancies' levels were 0.5 eV from measured ones on average."}, "notes": ["The remaining notes are on the crystal's structure and ground state.", "The gap in r²SCAN is typically 20 to 30% too narrow, by our tests."], "caution": "Some of these results are doubtful; see the notes after them.", "values": {"host_band_gap_eV": 2.56, "stable_charges": [2, 0], "further_charges_may_be_stable": true, "transition_levels": [{"charges": "+2/0", "above_valence_band_eV": 0.63, "below_conduction_band_eV": 1.93}]}, "structure": {"cell": {"a": 6.928, "b": 12.227, "c": 11.417, "beta": 128.96}, "sites": [["K", "4e", 0.1074, 0.1049, 0.3716], ["Sn", "4e", 0.299, 0.6285, 0.6148], ["P", "4e", 0.3437, 0.1621, 0.1336], ["S", "4e", 0.1293, 0.2354, 0.6458], ["S", "4e", 0.127, 0.0833, 0.9276], ["S", "4e", 0.3886, 0.75, 0.8494], ["S", "4e", 0.4911, 0.5466, 0.1963]], "relaxed_in": "r²SCAN", "starting_structure": "a measured one from the Crystallography Open Database"}, "ground_state": {"method": "r²SCAN", "program": "our DFT code", "energy_above_hull_meV_per_atom": 0, "magnetic_order": "none"}, "notes_on_the_results": {"notes": ["Charges from +2 to 0 were calculated, in a supercell of 56 atoms whose images lie 11.1 Å apart. There, at one mean-value k-point, away from Γ, VASP relaxed seven defect structures with PBEsol, and then, with r²SCAN, the best at each charge that the defect held. A relaxation stops, often at its first step in the second functional, once it is predicted to gain under 4 meV more in the first or 8 meV in the second, and that gain is counted. One that runs out of steps may have up to 50 meV left. The size correction (after Kumagai and Oba) uses a static permittivity of 7 to 31 by axis. Of three sites it is on the one that is lowest at a charge of +2, by 0.12 and 0.22 eV in PBEsol. Its other charges were started only there, and on another site its levels may differ. Of the four sites that S has, only three were calculated.", "VASP then ran HSE06 on three of the defect's structures and on the perfect cell, with the atoms held. Those are the states that were stable in r²SCAN or might become so, and the hybrid hasn't tested any other charge. The valence-band top is the perfect cell's highest level, moved by r²SCAN's step from its k-point to the true top, and the gap of 2.6 eV is HSE06's by our DFT code. These values leave out spin–orbit coupling, which narrows the ground state's gap by 0.02 eV.", "As the Fermi level rises through the gap, the defect's charge seems to go from +2 to 0. (+2/0) lies 0.63 eV above the valence-band top and 1.93 eV below the conduction-band bottom. It takes more than one electron at once (negative U), and there the charge +1 lies 0.14 eV higher. No negative state was found to be stable in the gap.", "Counting from the valence-band top, the study from r²SCAN's energies, in the same gap, has (+2/0) at 0.61 eV.", "At a charge of +2, its nearest P (at first 2.07 Å away) moves about 0.55 Å outwards. At a charge of 0, its nearest P (at first 2.07 Å away) moves about 0.35 Å inwards.", "No run was made at a negative charge, since the search stops where PBEsol shows no level of the defect's own for more electrons, so such a state isn't ruled out.", "The study in r²SCAN has these doubts, which the hybrid hasn't tested. A separate search, for the crystal's doping limits, found this defect lower, with a formation energy at the valence-band top of 2.66 eV at a charge of −1 and 4.09 eV at −2, though perhaps on another site. So a stable charge or a level may be missing or wrong here.", "HSE06 often makes so wide a gap too narrow, by a few tenths of an eV or, in the widest, by over 2 eV, so levels may lie further from one edge or both than is given, and one just inside the true gap may be missed.", "The remaining notes are on the crystal's structure and ground state.", "Its volume ends 8% larger than in the measured structure from which it began, which is beyond the usual error."]}, "run_times": {"this_property": ["Our DFT code, r²SCAN single point (28 atoms, 12 k-points): 18 s on 4 vCPUs (Intel Xeon 6975P-C).", "Our DFT code, HSE06 single point with band energies (28 atoms, 12 k-points, bands at 1 k-point): 3.4 min on 32 vCPUs (Intel Xeon).", "Our DFT code, r²SCAN single point with band energies (28 atoms, 45 k-points, bands at 4 k-points): 25 s on 4 vCPUs (AMD EPYC 9R45).", "Our DFT code, r²SCAN DFPT Γ-point phonons, permittivity and Born charges with their ground state (28 atoms, 24 k-points, further k-points of its own for the field's response): 8 s on one H100 GPU.", "Our DFT code, r²SCAN DFPT Γ-point phonons with their ground state (28 atoms, 84 k-points): 4.1 min on 16 vCPUs (AMD EPYC).", "pydefect, finite-size charge corrections, 10 runs: 2 to 3 s each on 4 vCPUs, summing to 24 s.", "Its runs, timed or not, include those on the perfect crystal, and the semilocal search for the defect's structures."]}}